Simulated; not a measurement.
{"formula": "Rb3CrV2O8", "space_group": "P-3m1", "property": "relaxed structure and formation energy", "method": {"name": "r²SCAN+U (U = 1 eV on Cr and 1 eV on V)", "program": "dft", "known_error": "On oxides and halides with a U in our tests, it missed measured formation enthalpies by 0.03 eV per atom and volumes by 1% on average. Its competing phases and elements may have used any of our builds. Put on one zero, their energies agreed within 0.13 meV per atom in nine of ten, but about one magnetic run in fifty ended in another state."}, "notes": ["A learned potential took the relaxation's first steps, and DFT finished it. No distortion of lower symmetry was looked for, except any that an order of spins or orbitals brings, so the crystal may be unstable against one.", "The hull is built from a list of measured and predicted phases of these elements, in the same method. Most of those were relaxed by a learned potential and then loosely by DFT, which in a few left the potential's cell as it was.", "The energies of the metals with a U, and of O₂, F₂ and Cl₂, each have a shift that is fitted to measured formation enthalpies.", "A label such as Rb1 counts that element's sites, in the structure's order.", "The formation energy is relative to bcc Rb, Cr's fitted energy, V's fitted energy and O₂'s fitted energy.", "Our list of phases has no other structure of this formula, so none was compared.", "Its gap is called direct or indirect in the zone of the magnetic cell, which is twice as large as the crystal's primitive cell and folds its bands.", "In our tests on oxides, the gap in r²SCAN with a U missed measured ones by 0.5 eV on average, and was about as often too wide as too narrow.", "r²SCAN+U can choose the wrong magnetic order, or give one to a crystal that really has none."], "values": {"formation_energy_eV_per_atom": -2.386, "energy_above_hull_meV_per_atom": 14, "band_gap_eV": 2.75, "gap_is_direct": false, "least_direct_gap_eV": 2.95, "density_g_per_cm3": 4.09, "volume_Å3_per_atom": 15.61, "magnetic_order": "antiferromagnetic", "kind_of_order_is_decided_in_this_method": true, "net_moment_μB_per_formula_unit": 0.0, "dimensions_of_bonding": 3, "is_polar": false, "nearest_neighbours_Å": {"V–O": 1.66, "Cr–O": 2.0, "Rb–O": 2.74}, "neighbours": {"Rb1": "12 O (6 at 3.20 and 6 at 3.33 Å)", "Rb2": "7 O (1 at 2.74 and 6 at 2.90 Å) [3 more O at 3.29 Å]", "Cr": "6 O at 2.00 Å [CrO₆ octahedron]", "V": "4 O (1 at 1.66 and 3 at 1.73 Å) [VO₄ tetrahedron]", "O1": "1 V at 1.66 Å and 4 Rb (1 at 2.74 and 3 at 3.33 Å)", "O2": "1 V at 1.73 Å, 1 Cr at 2.00 Å (V–O–Cr 163°) and 4 Rb (2 at 2.90, 1 at 3.20 and 1 at 3.29 Å)"}, "shortest_distances_of_other_pairs_Å": {"Rb–V": 3.29, "Cr–V": 3.69, "Rb–Cr": 3.7, "Rb–Rb": 3.95}, "lowest_mixture_of_other_formulas": [{"formula": "Rb5V3O10", "space_group": "P4_12_12", "share_of_atoms": 0.643, "formation_energy_eV_per_atom": -2.4, "structure_is_from": "the Materials Project"}, {"formula": "Cr2O3", "space_group": "R-3c", "share_of_atoms": 0.179, "formation_energy_eV_per_atom": -2.375, "structure_is_from": "the Materials Project"}, {"formula": "RbVO3", "space_group": "Pbcm", "share_of_atoms": 0.179, "formation_energy_eV_per_atom": -2.426, "structure_is_from": "the Materials Project"}], "energy_above_that_mixture_meV_per_atom": 14}, "structure": {"cell": {"a": 5.694, "c": 7.784}, "sites": [["Rb", "1a", 0, 0, 0], ["Rb", "2d", "1/3", "2/3", 0.2811], ["Cr", "1b", 0, 0, 0.5], ["V", "2d", "1/3", "2/3", 0.716], ["O", "2d", "1/3", "2/3", 0.929], ["O", "6i", 0.1664, 0.8336, 0.6465]], "relaxed_in": "r²SCAN+U (U = 1 eV on Cr and 1 eV on V)", "before_relaxation": {"source": "a calculated one from the Alexandria database", "space_group": "P-3m1", "cell": {"a": 5.795, "c": 7.936}, "sites": [["Rb", "1a", 0, 0, 0], ["Rb", "2d", "1/3", "2/3", 0.2789], ["Cr", "1b", 0, 0, 0.5], ["V", "2d", "1/3", "2/3", 0.7156], ["O", "2d", "1/3", "2/3", 0.9287], ["O", "6i", 0.1661, 0.8339, 0.6468]]}}, "notes_on_the_results": {"notes": ["Through its 6 O, Cr shares corners with 6 V. Through its 4 O, V shares corners with 3 Cr. That count leaves out Rb.", "Occupations of the d shells' natural orbitals, out of 1 for each spin, with U = 1 eV on Cr and 1 eV on V: Cr, majority 0.97 × 3, 0.28 × 2 and minority 0.23, 0.22, 0.10, 0.09 × 2; V, 0.37, 0.34 × 2, 0.31 × 2 in both spins."]}, "run_times": {"relaxation_and_ground_state": ["The learned potential PET-OMat, first guess at the structure, which DFT may not use (14 atoms): 9 s on 4 vCPUs (AMD EPYC).", "r²SCAN+U single point, 6 runs: from 12 s (14 atoms, 36 k-points, light settings) to 40 s (28 atoms, 18 k-points, spin-polarised, light settings) on 4 vCPUs (Intel Xeon), summing to 2.4 min.", "r²SCAN+U single point, 4 runs (spin-polarised): from 12 s (14 atoms, 240 k-points) to 28 s (28 atoms, 144 k-points) on 16 vCPUs (Intel Xeon), summing to 74 s.", "r²SCAN+U relaxation (14 atoms, 48 k-points, spin-polarised, 7 steps): 22 s on 16 vCPUs (Intel Xeon).", "r²SCAN+U single point with band energies, 2 runs (28 atoms, 144 k-points, spin-polarised): 65 s (bands at 38 k-points) and 1.8 min (bands at 75 k-points) on 16 vCPUs (Intel Xeon).", "Together these used 83 vCPU-minutes."]}}